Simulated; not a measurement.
{"formula": "Cr3BO6", "space_group": "Pnma", "property": "shifts of the vibrations at Γ with pressure", "method": {"name": "harmonic modes at Γ, from force constants by displacements in r²SCAN+U, in cells with 2% less and more volume, with the shape and atoms relaxed, in the same magnetic order", "program": "The DFT code, with our own scripts for the modes and their slopes", "known_error": "We haven't tested a magnet's slopes against measurement, but in 14 insulators without moments, half of 62 measured slopes, all under 10 cm⁻¹ per GPa, were met within 0.4."}, "notes": ["A Grüneisen parameter is −d ln ν/d ln V, and a slope is that times the frequency over the bulk modulus, both at zero pressure and 0 K.", "In our tests, two codes' Grüneisen parameters differed by up to 0.15 for lines above 170 cm⁻¹, and mostly by up to 0.4 for those from 90 to 150, and none under 90 was compared. For a line near 90 cm⁻¹ that pressure softens fast, they were −5.9 and −4.4.", "Polar modes are taken at their transverse frequencies.", "The magnetic order lowers the symmetry, and so splits some lines. Their means are given.", "The remaining notes are on the crystal's structure and ground state.", "In our tests on oxides, the gap in r²SCAN with a U missed measured ones by 0.5 eV on average, and was about as often too wide as too narrow.", "r²SCAN+U can choose the wrong magnetic order, or give one to a crystal that really has none."], "caution": "The crystal's structure or ground state is in some doubt; see the notes after the results.", "values": {"highest_mode_slope_cm-1_per_GPa": 5.8, "highest_mode_gruneisen_parameter": 1.25, "least_gruneisen_parameter_of_modes_from_50_cm-1": 0.0, "modes": [{"frequency_cm-1": 142, "symmetry": "B3g", "allowed_in": "Raman", "gruneisen_parameter": 0.0, "slope_cm-1_per_GPa": 0.0, "kinetic_energy_and_motion": "Cr 59%, O 35%"}, {"frequency_cm-1": 156, "symmetry": "Ag", "allowed_in": "Raman", "gruneisen_parameter": 1.0, "slope_cm-1_per_GPa": 0.7, "kinetic_energy_and_motion": "Cr 61%, O 34%"}, {"frequency_cm-1": 169, "symmetry": "Au", "allowed_in": "neither Raman nor infrared", "gruneisen_parameter": 0.6, "slope_cm-1_per_GPa": 0.5, "kinetic_energy_and_motion": "Cr 68%, O 32%"}, {"frequency_cm-1": 182, "symmetry": "Au", "allowed_in": "neither Raman nor infrared", "gruneisen_parameter": 0.03, "slope_cm-1_per_GPa": 0.0, "kinetic_energy_and_motion": "Cr 52%, O 46%"}, {"frequency_cm-1": 184, "symmetry": "B3u", "allowed_in": "infrared", "gruneisen_parameter": 1.3, "slope_cm-1_per_GPa": 1.1, "kinetic_energy_and_motion": "Cr 73%, O 27%"}, {"frequency_cm-1": 187, "symmetry": "Ag", "allowed_in": "Raman", "gruneisen_parameter": 0.33, "slope_cm-1_per_GPa": 0.3, "kinetic_energy_and_motion": "Cr 59%, O 35%"}, {"frequency_cm-1": 189, "symmetry": "B2u", "allowed_in": "infrared", "gruneisen_parameter": 0.67, "slope_cm-1_per_GPa": 0.6, "kinetic_energy_and_motion": "Cr 64%, O 36%"}, {"frequency_cm-1": 206, "symmetry": "B2g", "allowed_in": "Raman", "gruneisen_parameter": 0.74, "slope_cm-1_per_GPa": 0.7, "kinetic_energy_and_motion": "Cr 60%, O 35%"}, {"frequency_cm-1": 208, "symmetry": "Au", "allowed_in": "neither Raman nor infrared", "gruneisen_parameter": 0.39, "slope_cm-1_per_GPa": 0.4, "kinetic_energy_and_motion": "Cr 66%, O 33%"}, {"frequency_cm-1": 213, "symmetry": "B1u", "allowed_in": "infrared", "gruneisen_parameter": 0.73, "slope_cm-1_per_GPa": 0.7, "kinetic_energy_and_motion": "Cr 61%, O 36%"}, {"frequency_cm-1": 223, "symmetry": "B1g", "allowed_in": "Raman", "gruneisen_parameter": 0.81, "slope_cm-1_per_GPa": 0.8, "kinetic_energy_and_motion": "Cr 82%, O 17%"}, {"frequency_cm-1": 226, "symmetry": "B3g", "allowed_in": "Raman", "gruneisen_parameter": 0.12, "slope_cm-1_per_GPa": 0.1, "kinetic_energy_and_motion": "Cr 81%, O 19%"}, {"frequency_cm-1": 232, "symmetry": "B1g", "allowed_in": "Raman", "gruneisen_parameter": 0.47, "slope_cm-1_per_GPa": 0.5, "kinetic_energy_and_motion": "Cr 70%, O 29%"}, {"frequency_cm-1": 235, "symmetry": "B2g", "allowed_in": "Raman", "gruneisen_parameter": 0.92, "slope_cm-1_per_GPa": 1.0, "kinetic_energy_and_motion": "Cr 87%"}, {"frequency_cm-1": 239, "symmetry": "B2u", "allowed_in": "infrared", "gruneisen_parameter": 0.44, "slope_cm-1_per_GPa": 0.5, "kinetic_energy_and_motion": "Cr 51%, O 49%"}, {"frequency_cm-1": 260, "symmetry": "B2g", "allowed_in": "Raman", "gruneisen_parameter": 1.42, "slope_cm-1_per_GPa": 1.7, "kinetic_energy_and_motion": "Cr 71%, O 26%"}, {"frequency_cm-1": 260, "symmetry": "B1u", "allowed_in": "infrared", "gruneisen_parameter": 0.9, "slope_cm-1_per_GPa": 1.1, "kinetic_energy_and_motion": "Cr 60%, O 38%"}, {"frequency_cm-1": 266, "symmetry": "B3g", "allowed_in": "Raman", "gruneisen_parameter": 0.79, "slope_cm-1_per_GPa": 1.0, "kinetic_energy_and_motion": "Cr 74%, O 24%"}, {"frequency_cm-1": 267, "symmetry": "Ag", "allowed_in": "Raman", "gruneisen_parameter": 1.48, "slope_cm-1_per_GPa": 1.8, "kinetic_energy_and_motion": "Cr 92%"}, {"frequency_cm-1": 268, "symmetry": "B3u", "allowed_in": "infrared", "gruneisen_parameter": 1.08, "slope_cm-1_per_GPa": 1.3, "kinetic_energy_and_motion": "Cr 54%, O 41%"}, {"frequency_cm-1": 280, "symmetry": "B1g", "allowed_in": "Raman", "gruneisen_parameter": 1.31, "slope_cm-1_per_GPa": 1.7, "kinetic_energy_and_motion": "Cr 71%, O 29%"}, {"frequency_cm-1": 283, "symmetry": "B3g", "allowed_in": "Raman", "gruneisen_parameter": 0.84, "slope_cm-1_per_GPa": 1.1, "kinetic_energy_and_motion": "O 65%, Cr 35%"}, {"frequency_cm-1": 286, "symmetry": "B1u", "allowed_in": "infrared", "gruneisen_parameter": 1.06, "slope_cm-1_per_GPa": 1.4, "kinetic_energy_and_motion": "Cr 75%, O 23%"}, {"frequency_cm-1": 287, "symmetry": "B2u", "allowed_in": "infrared", "gruneisen_parameter": 0.67, "slope_cm-1_per_GPa": 0.9, "kinetic_energy_and_motion": "Cr 53%, O 42%"}, {"frequency_cm-1": 288, "symmetry": "B2g", "allowed_in": "Raman", "gruneisen_parameter": 1.01, "slope_cm-1_per_GPa": 1.3, "kinetic_energy_and_motion": "Cr 68%, O 28%"}, {"frequency_cm-1": 301, "symmetry": "Au", "allowed_in": "neither Raman nor infrared", "gruneisen_parameter": 1.04, "slope_cm-1_per_GPa": 1.4, "kinetic_energy_and_motion": "Cr 51%, O 49%"}, {"frequency_cm-1": 306, "symmetry": "Ag", "allowed_in": "Raman", "gruneisen_parameter": 0.8, "slope_cm-1_per_GPa": 1.1, "kinetic_energy_and_motion": "Cr 80%, O 16%"}, {"frequency_cm-1": 307, "symmetry": "B3u", "allowed_in": "infrared", "gruneisen_parameter": 1.28, "slope_cm-1_per_GPa": 1.8, "kinetic_energy_and_motion": "Cr 76%, O 22%"}, {"frequency_cm-1": 323, "symmetry": "B3u", "allowed_in": "infrared", "gruneisen_parameter": 0.84, "slope_cm-1_per_GPa": 1.2, "kinetic_energy_and_motion": "Cr 57%, O 37%"}, {"frequency_cm-1": 324, "symmetry": "B1g", "allowed_in": "Raman", "gruneisen_parameter": 0.43, "slope_cm-1_per_GPa": 0.6, "kinetic_energy_and_motion": "Cr 56%, O 42%"}, {"frequency_cm-1": 333, "symmetry": "B1u", "allowed_in": "infrared", "gruneisen_parameter": 1.34, "slope_cm-1_per_GPa": 2.0, "kinetic_energy_and_motion": "Cr 65%, O 33%"}, {"frequency_cm-1": 341, "symmetry": "B1g", "allowed_in": "Raman", "gruneisen_parameter": 0.89, "slope_cm-1_per_GPa": 1.4, "kinetic_energy_and_motion": "O 67%, Cr 22%"}, {"frequency_cm-1": 347, "symmetry": "B3u", "allowed_in": "infrared", "gruneisen_parameter": 0.48, "slope_cm-1_per_GPa": 0.8, "kinetic_energy_and_motion": "O 50%, Cr 49%"}, {"frequency_cm-1": 349, "symmetry": "Ag", "allowed_in": "Raman", "gruneisen_parameter": 0.75, "slope_cm-1_per_GPa": 1.2, "kinetic_energy_and_motion": "O 76%, Cr 23%"}, {"frequency_cm-1": 366, "symmetry": "B2g", "allowed_in": "Raman", "gruneisen_parameter": 1.09, "slope_cm-1_per_GPa": 1.8, "kinetic_energy_and_motion": "O 66%, Cr 33%"}, {"frequency_cm-1": 370, "symmetry": "Ag", "allowed_in": "Raman", "gruneisen_parameter": 2.12, "slope_cm-1_per_GPa": 3.6, "kinetic_energy_and_motion": "O 51%, Cr 42%; stretches Cr–O"}, {"frequency_cm-1": 371, "symmetry": "B2u", "allowed_in": "infrared", "gruneisen_parameter": 1.12, "slope_cm-1_per_GPa": 1.9, "kinetic_energy_and_motion": "Cr 82%, O 18%"}, {"frequency_cm-1": 372, "symmetry": "B1u", "allowed_in": "infrared", "gruneisen_parameter": 1.66, "slope_cm-1_per_GPa": 2.8, "kinetic_energy_and_motion": "Cr 77%, O 19%"}, {"frequency_cm-1": 373, "symmetry": "Au", "allowed_in": "neither Raman nor infrared", "gruneisen_parameter": 1.14, "slope_cm-1_per_GPa": 1.9, "kinetic_energy_and_motion": "Cr 79%, O 20%"}, {"frequency_cm-1": 373, "symmetry": "B2g", "allowed_in": "Raman", "gruneisen_parameter": 1.05, "slope_cm-1_per_GPa": 1.8, "kinetic_energy_and_motion": "Cr 64%, O 32%"}, {"frequency_cm-1": 377, "symmetry": "B1u", "allowed_in": "infrared", "gruneisen_parameter": 1.13, "slope_cm-1_per_GPa": 1.9, "kinetic_energy_and_motion": "O 68%, Cr 23%"}, {"frequency_cm-1": 387, "symmetry": "Au", "allowed_in": "neither Raman nor infrared", "gruneisen_parameter": 1.51, "slope_cm-1_per_GPa": 2.7, "kinetic_energy_and_motion": "O 64%, Cr 24%; shifts BO₄ groups"}, {"frequency_cm-1": 396, "symmetry": "B3g", "allowed_in": "Raman", "gruneisen_parameter": 1.39, "slope_cm-1_per_GPa": 2.5, "kinetic_energy_and_motion": "O 59%, Cr 36%"}, {"frequency_cm-1": 405, "symmetry": "B1g", "allowed_in": "Raman", "gruneisen_parameter": 1.85, "slope_cm-1_per_GPa": 3.4, "kinetic_energy_and_motion": "O 89%; turns BO₄ groups"}, {"frequency_cm-1": 408, "symmetry": "B3u", "allowed_in": "infrared", "gruneisen_parameter": 1.84, "slope_cm-1_per_GPa": 3.4, "kinetic_energy_and_motion": "O 55%, Cr 35%; shifts BO₄ groups"}, {"frequency_cm-1": 409, "symmetry": "B2u", "allowed_in": "infrared", "gruneisen_parameter": 1.36, "slope_cm-1_per_GPa": 2.5, "kinetic_energy_and_motion": "O 78%, Cr 19%"}, {"frequency_cm-1": 415, "symmetry": "Au", "allowed_in": "neither Raman nor infrared", "gruneisen_parameter": 1.82, "slope_cm-1_per_GPa": 3.4, "kinetic_energy_and_motion": "O 80%, Cr 19%; turns BO₄ groups"}, {"frequency_cm-1": 417, "symmetry": "B3g", "allowed_in": "Raman", "gruneisen_parameter": 1.66, "slope_cm-1_per_GPa": 3.2, "kinetic_energy_and_motion": "O 92%; turns BO₄ groups"}, {"frequency_cm-1": 422, "symmetry": "Ag", "allowed_in": "Raman", "gruneisen_parameter": 1.31, "slope_cm-1_per_GPa": 2.5, "kinetic_energy_and_motion": "Cr 63%, O 36%"}, {"frequency_cm-1": 427, "symmetry": "B2u", "allowed_in": "infrared", "gruneisen_parameter": 1.56, "slope_cm-1_per_GPa": 3.0, "kinetic_energy_and_motion": "O 81%, Cr 19%; turns BO₄ groups"}, {"frequency_cm-1": 440, "symmetry": "B1u", "allowed_in": "infrared", "gruneisen_parameter": 1.43, "slope_cm-1_per_GPa": 2.9, "kinetic_energy_and_motion": "O 68%, Cr 27%; stretches Cr–O"}, {"frequency_cm-1": 441, "symmetry": "B2g", "allowed_in": "Raman", "gruneisen_parameter": 1.48, "slope_cm-1_per_GPa": 3.0, "kinetic_energy_and_motion": "O 65%, Cr 30%"}, {"frequency_cm-1": 449, "symmetry": "B3g", "allowed_in": "Raman", "gruneisen_parameter": 1.4, "slope_cm-1_per_GPa": 2.9, "kinetic_energy_and_motion": "Cr 51%, O 49%; stretches Cr–O"}, {"frequency_cm-1": 452, "symmetry": "B2g", "allowed_in": "Raman", "gruneisen_parameter": 1.25, "slope_cm-1_per_GPa": 2.6, "kinetic_energy_and_motion": "O 79%, Cr 17%; turns BO₄ groups"}, {"frequency_cm-1": 452, "symmetry": "B1g", "allowed_in": "Raman", "gruneisen_parameter": 1.46, "slope_cm-1_per_GPa": 3.0, "kinetic_energy_and_motion": "O 64%, Cr 34%; stretches Cr–O"}, {"frequency_cm-1": 453, "symmetry": "Ag", "allowed_in": "Raman", "gruneisen_parameter": 1.29, "slope_cm-1_per_GPa": 2.7, "kinetic_energy_and_motion": "O 50%, Cr 46%; stretches Cr–O"}, {"frequency_cm-1": 459, "symmetry": "B3u", "allowed_in": "infrared", "gruneisen_parameter": 1.29, "slope_cm-1_per_GPa": 2.7, "kinetic_energy_and_motion": "O 60%, Cr 37%; stretches Cr–O"}, {"frequency_cm-1": 474, "symmetry": "B2u", "allowed_in": "infrared", "gruneisen_parameter": 1.76, "slope_cm-1_per_GPa": 3.8, "kinetic_energy_and_motion": "O 82%, Cr 15%; stretches Cr–O"}, {"frequency_cm-1": 481, "symmetry": "Au", "allowed_in": "neither Raman nor infrared", "gruneisen_parameter": 1.3, "slope_cm-1_per_GPa": 2.8, "kinetic_energy_and_motion": "O 96%; turns BO₄ groups"}, {"frequency_cm-1": 484, "symmetry": "B3u", "allowed_in": "infrared", "gruneisen_parameter": 1.3, "slope_cm-1_per_GPa": 2.9, "kinetic_energy_and_motion": "O 86%; turns BO₄ groups"}, {"frequency_cm-1": 485, "symmetry": "B1u", "allowed_in": "infrared", "gruneisen_parameter": 1.47, "slope_cm-1_per_GPa": 3.2, "kinetic_energy_and_motion": "O 87%; stretches Cr–O"}, {"frequency_cm-1": 485, "symmetry": "Ag", "allowed_in": "Raman", "gruneisen_parameter": 1.22, "slope_cm-1_per_GPa": 2.7, "kinetic_energy_and_motion": "O 96%; turns BO₄ groups"}, {"frequency_cm-1": 488, "symmetry": "B3g", "allowed_in": "Raman", "gruneisen_parameter": 1.53, "slope_cm-1_per_GPa": 3.4, "kinetic_energy_and_motion": "O 68%, Cr 30%; stretches Cr–O"}, {"frequency_cm-1": 490, "symmetry": "B1g", "allowed_in": "Raman", "gruneisen_parameter": 1.12, "slope_cm-1_per_GPa": 2.5, "kinetic_energy_and_motion": "O 70%, Cr 20%"}, {"frequency_cm-1": 498, "symmetry": "B2g", "allowed_in": "Raman", "gruneisen_parameter": 1.07, "slope_cm-1_per_GPa": 2.4, "kinetic_energy_and_motion": "O 52%, Cr 33%, B 16%; stretches Cr–O"}, {"frequency_cm-1": 530, "symmetry": "B1g", "allowed_in": "Raman", "gruneisen_parameter": 1.32, "slope_cm-1_per_GPa": 3.2, "kinetic_energy_and_motion": "O 82%, Cr 17%; stretches Cr–O"}, {"frequency_cm-1": 534, "symmetry": "B2g", "allowed_in": "Raman", "gruneisen_parameter": 1.35, "slope_cm-1_per_GPa": 3.3, "kinetic_energy_and_motion": "O 91%; stretches Cr–O"}, {"frequency_cm-1": 536, "symmetry": "Ag", "allowed_in": "Raman", "gruneisen_parameter": 1.41, "slope_cm-1_per_GPa": 3.5, "kinetic_energy_and_motion": "O 85%; stretches Cr–O"}, {"frequency_cm-1": 540, "symmetry": "B3u", "allowed_in": "infrared", "gruneisen_parameter": 1.74, "slope_cm-1_per_GPa": 4.3, "kinetic_energy_and_motion": "O 88%; bends BO₄ groups"}, {"frequency_cm-1": 543, "symmetry": "B3g", "allowed_in": "Raman", "gruneisen_parameter": 1.16, "slope_cm-1_per_GPa": 2.9, "kinetic_energy_and_motion": "O 87%; stretches Cr–O"}, {"frequency_cm-1": 546, "symmetry": "B1u", "allowed_in": "infrared", "gruneisen_parameter": 1.34, "slope_cm-1_per_GPa": 3.3, "kinetic_energy_and_motion": "O 95%; bends BO₄ groups"}, {"frequency_cm-1": 546, "symmetry": "Au", "allowed_in": "neither Raman nor infrared", "gruneisen_parameter": 1.18, "slope_cm-1_per_GPa": 2.9, "kinetic_energy_and_motion": "O 94%; bends BO₄ groups"}, {"frequency_cm-1": 550, "symmetry": "B2u", "allowed_in": "infrared", "gruneisen_parameter": 1.3, "slope_cm-1_per_GPa": 3.2, "kinetic_energy_and_motion": "O 92%; bends BO₄ groups"}, {"frequency_cm-1": 560, "symmetry": "B3g", "allowed_in": "Raman", "gruneisen_parameter": 1.08, "slope_cm-1_per_GPa": 2.8, "kinetic_energy_and_motion": "O 98%; bends BO₄ groups"}, {"frequency_cm-1": 560, "symmetry": "B1g", "allowed_in": "Raman", "gruneisen_parameter": 1.11, "slope_cm-1_per_GPa": 2.8, "kinetic_energy_and_motion": "O 97%; stretches Cr–O"}, {"frequency_cm-1": 565, "symmetry": "Ag", "allowed_in": "Raman", "gruneisen_parameter": 1.29, "slope_cm-1_per_GPa": 3.3, "kinetic_energy_and_motion": "O 89%; stretches Cr–O"}, {"frequency_cm-1": 568, "symmetry": "B2g", "allowed_in": "Raman", "gruneisen_parameter": 1.24, "slope_cm-1_per_GPa": 3.2, "kinetic_energy_and_motion": "O 87%; stretches Cr–O"}, {"frequency_cm-1": 595, "symmetry": "B2u", "allowed_in": "infrared", "gruneisen_parameter": 0.96, "slope_cm-1_per_GPa": 2.6, "kinetic_energy_and_motion": "O 84%, Cr 15%; stretches Cr–O"}, {"frequency_cm-1": 605, "symmetry": "Au", "allowed_in": "neither Raman nor infrared", "gruneisen_parameter": 0.98, "slope_cm-1_per_GPa": 2.7, "kinetic_energy_and_motion": "O 76%; stretches Cr–O"}, {"frequency_cm-1": 613, "symmetry": "B3u", "allowed_in": "infrared", "gruneisen_parameter": 1.08, "slope_cm-1_per_GPa": 3.0, "kinetic_energy_and_motion": "O 83%, Cr 15%; stretches Cr–O"}, {"frequency_cm-1": 616, "symmetry": "B1u", "allowed_in": "infrared", "gruneisen_parameter": 1.04, "slope_cm-1_per_GPa": 2.9, "kinetic_energy_and_motion": "O 94%; bends BO₄ groups"}, {"frequency_cm-1": 621, "symmetry": "B2g", "allowed_in": "Raman", "gruneisen_parameter": 1.04, "slope_cm-1_per_GPa": 3.0, "kinetic_energy_and_motion": "O 97%; bends BO₄ groups"}, {"frequency_cm-1": 632, "symmetry": "Ag", "allowed_in": "Raman", "gruneisen_parameter": 1.01, "slope_cm-1_per_GPa": 2.9, "kinetic_energy_and_motion": "O 98%; bends BO₄ groups"}, {"frequency_cm-1": 634, "symmetry": "B1g", "allowed_in": "Raman", "gruneisen_parameter": 1.16, "slope_cm-1_per_GPa": 3.4, "kinetic_energy_and_motion": "O 95%; bends BO₄ groups"}, {"frequency_cm-1": 635, "symmetry": "B3u", "allowed_in": "infrared", "gruneisen_parameter": 0.97, "slope_cm-1_per_GPa": 2.8, "kinetic_energy_and_motion": "O 94%; stretches Cr–O"}, {"frequency_cm-1": 638, "symmetry": "Au", "allowed_in": "neither Raman nor infrared", "gruneisen_parameter": 1.15, "slope_cm-1_per_GPa": 3.4, "kinetic_energy_and_motion": "O 95%; bends BO₄ groups"}, {"frequency_cm-1": 662, "symmetry": "B3g", "allowed_in": "Raman", "gruneisen_parameter": 1.07, "slope_cm-1_per_GPa": 3.2, "kinetic_energy_and_motion": "O 90%; bends BO₄ groups"}, {"frequency_cm-1": 671, "symmetry": "B2u", "allowed_in": "infrared", "gruneisen_parameter": 1.31, "slope_cm-1_per_GPa": 4.0, "kinetic_energy_and_motion": "O 92%; stretches Cr–O"}, {"frequency_cm-1": 675, "symmetry": "Au", "allowed_in": "neither Raman nor infrared", "gruneisen_parameter": 1.55, "slope_cm-1_per_GPa": 4.8, "kinetic_energy_and_motion": "O 87%; stretches Cr–O"}, {"frequency_cm-1": 685, "symmetry": "B2u", "allowed_in": "infrared", "gruneisen_parameter": 1.14, "slope_cm-1_per_GPa": 3.6, "kinetic_energy_and_motion": "O 90%; stretches Cr–O"}, {"frequency_cm-1": 687, "symmetry": "B1u", "allowed_in": "infrared", "gruneisen_parameter": 1.1, "slope_cm-1_per_GPa": 3.4, "kinetic_energy_and_motion": "O 86%; stretches Cr–O"}, {"frequency_cm-1": 706, "symmetry": "B1u", "allowed_in": "infrared", "gruneisen_parameter": 1.02, "slope_cm-1_per_GPa": 3.3, "kinetic_energy_and_motion": "O 74%, Cr 15%; stretches Cr–O"}, {"frequency_cm-1": 714, "symmetry": "B2g", "allowed_in": "Raman", "gruneisen_parameter": 1.18, "slope_cm-1_per_GPa": 3.8, "kinetic_energy_and_motion": "O 90%; stretches Cr–O"}, {"frequency_cm-1": 722, "symmetry": "B1g", "allowed_in": "Raman", "gruneisen_parameter": 1.29, "slope_cm-1_per_GPa": 4.2, "kinetic_energy_and_motion": "O 86%; stretches Cr–O"}, {"frequency_cm-1": 733, "symmetry": "Ag", "allowed_in": "Raman", "gruneisen_parameter": 0.95, "slope_cm-1_per_GPa": 3.2, "kinetic_energy_and_motion": "O 92%; bends BO₄ groups"}, {"frequency_cm-1": 736, "symmetry": "B3g", "allowed_in": "Raman", "gruneisen_parameter": 1.16, "slope_cm-1_per_GPa": 3.9, "kinetic_energy_and_motion": "O 91%; stretches Cr–O"}, {"frequency_cm-1": 740, "symmetry": "B1u", "allowed_in": "infrared", "gruneisen_parameter": 0.96, "slope_cm-1_per_GPa": 3.3, "kinetic_energy_and_motion": "O 90%; bends BO₄ groups"}, {"frequency_cm-1": 743, "symmetry": "B3u", "allowed_in": "infrared", "gruneisen_parameter": 1.22, "slope_cm-1_per_GPa": 4.1, "kinetic_energy_and_motion": "O 92%; stretches Cr–O"}, {"frequency_cm-1": 746, "symmetry": "B3u", "allowed_in": "infrared", "gruneisen_parameter": 0.9, "slope_cm-1_per_GPa": 3.1, "kinetic_energy_and_motion": "O 86%; bends BO₄ groups"}, {"frequency_cm-1": 748, "symmetry": "Ag", "allowed_in": "Raman", "gruneisen_parameter": 1.19, "slope_cm-1_per_GPa": 4.1, "kinetic_energy_and_motion": "O 95%; stretches Cr–O"}, {"frequency_cm-1": 768, "symmetry": "B2g", "allowed_in": "Raman", "gruneisen_parameter": 0.92, "slope_cm-1_per_GPa": 3.2, "kinetic_energy_and_motion": "O 92%; stretches Cr–O"}, {"frequency_cm-1": 809, "symmetry": "Ag", "allowed_in": "Raman", "gruneisen_parameter": 0.92, "slope_cm-1_per_GPa": 3.4, "kinetic_energy_and_motion": "O 96%; stretches B–O"}, {"frequency_cm-1": 811, "symmetry": "B1u", "allowed_in": "infrared", "gruneisen_parameter": 0.93, "slope_cm-1_per_GPa": 3.5, "kinetic_energy_and_motion": "O 93%; stretches B–O"}, {"frequency_cm-1": 813, "symmetry": "B3u", "allowed_in": "infrared", "gruneisen_parameter": 0.77, "slope_cm-1_per_GPa": 2.9, "kinetic_energy_and_motion": "O 71%, B 27%; stretches B–O"}, {"frequency_cm-1": 831, "symmetry": "Ag", "allowed_in": "Raman", "gruneisen_parameter": 0.66, "slope_cm-1_per_GPa": 2.5, "kinetic_energy_and_motion": "B 75%, O 22%; stretches B–O antisymmetrically"}, {"frequency_cm-1": 832, "symmetry": "B2g", "allowed_in": "Raman", "gruneisen_parameter": 0.97, "slope_cm-1_per_GPa": 3.7, "kinetic_energy_and_motion": "O 94%; stretches B–O symmetrically"}, {"frequency_cm-1": 834, "symmetry": "B2u", "allowed_in": "infrared", "gruneisen_parameter": 0.81, "slope_cm-1_per_GPa": 3.1, "kinetic_energy_and_motion": "B 78%, O 20%; stretches B–O antisymmetrically"}, {"frequency_cm-1": 837, "symmetry": "B3g", "allowed_in": "Raman", "gruneisen_parameter": 0.82, "slope_cm-1_per_GPa": 3.1, "kinetic_energy_and_motion": "B 76%, O 22%; stretches B–O antisymmetrically"}, {"frequency_cm-1": 857, "symmetry": "B3u", "allowed_in": "infrared", "gruneisen_parameter": 0.83, "slope_cm-1_per_GPa": 3.2, "kinetic_energy_and_motion": "O 51%, B 46%; stretches B–O antisymmetrically"}, {"frequency_cm-1": 879, "symmetry": "B1u", "allowed_in": "infrared", "gruneisen_parameter": 0.73, "slope_cm-1_per_GPa": 2.9, "kinetic_energy_and_motion": "B 57%, O 37%; stretches B–O antisymmetrically"}, {"frequency_cm-1": 893, "symmetry": "Au", "allowed_in": "neither Raman nor infrared", "gruneisen_parameter": 0.71, "slope_cm-1_per_GPa": 2.9, "kinetic_energy_and_motion": "B 70%, O 27%; stretches B–O antisymmetrically"}, {"frequency_cm-1": 915, "symmetry": "B2g", "allowed_in": "Raman", "gruneisen_parameter": 0.7, "slope_cm-1_per_GPa": 2.9, "kinetic_energy_and_motion": "B 62%, O 34%; stretches B–O antisymmetrically"}, {"frequency_cm-1": 917, "symmetry": "B1g", "allowed_in": "Raman", "gruneisen_parameter": 0.74, "slope_cm-1_per_GPa": 3.1, "kinetic_energy_and_motion": "B 65%, O 31%; stretches B–O antisymmetrically"}, {"frequency_cm-1": 1007, "symmetry": "Ag", "allowed_in": "Raman", "gruneisen_parameter": 1.26, "slope_cm-1_per_GPa": 5.8, "kinetic_energy_and_motion": "B 79%, O 21%; stretches B–O antisymmetrically"}, {"frequency_cm-1": 1012, "symmetry": "B3u", "allowed_in": "infrared", "gruneisen_parameter": 1.24, "slope_cm-1_per_GPa": 5.7, "kinetic_energy_and_motion": "B 79%, O 20%; stretches B–O antisymmetrically"}, {"frequency_cm-1": 1013, "symmetry": "B1u", "allowed_in": "infrared", "gruneisen_parameter": 1.25, "slope_cm-1_per_GPa": 5.8, "kinetic_energy_and_motion": "B 78%, O 21%; stretches B–O antisymmetrically"}, {"frequency_cm-1": 1016, "symmetry": "B2g", "allowed_in": "Raman", "gruneisen_parameter": 1.25, "slope_cm-1_per_GPa": 5.8, "kinetic_energy_and_motion": "B 79%, O 21%; stretches B–O antisymmetrically"}], "bulk_modulus_GPa": 219, "percent_change_of_axes_for_1_percent_of_volume": {"a": 0.37, "b": 0.33, "c": 0.29}}, "structure": {"cell": {"a": 9.891, "b": 8.406, "c": 4.426}, "sites": [["Cr", "4c", 0.0954, 0.25, 0.0228], ["Cr", "8d", 0.1282, 0.5695, 0.5016], ["B", "4c", 0.2787, 0.25, 0.5793], ["O", "4c", 0.2769, 0.25, 0.2535], ["O", "4c", 0.4186, 0.25, 0.7162], ["O", "8d", 0.0326, 0.0815, 0.2664], ["O", "8d", 0.2112, 0.1098, 0.7278]], "relaxed_in": "r²SCAN+U (U = 1 eV on Cr)", "starting_structure": "a measured one from the Crystallography Open Database"}, "ground_state": {"method": "r²SCAN+U", "program": "dft", "energy_above_hull_meV_per_atom": 21, "magnetic_order": "antiferromagnetic", "kind_of_order_is_decided_in_this_method": false}, "notes_on_the_results": {"notes": ["A separate calculation of its harmonic spectrum, by frozen waves, found no imaginary mode at its own wavevectors.", "The remaining notes are on the crystal's structure and ground state.", "The magnetic order is undecided, since the lowest states are too close to rank with confidence.", "The gap depends on the order: in r²SCAN+U and on the same k-points, another state, with a net moment of 3.0 μB per formula unit, has a gap that is 0.14 eV narrower.", "In its magnetic order, a distortion shifts atoms by up to 0.01 Å, which is averaged out in the structure that is given."]}, "run_times": {"this_property": ["r²SCAN+U relaxation in a fixed cell, 7 runs (40 atoms, 108 k-points, spin-polarised): from 85 s (1 step) to 3.9 min (5 steps) on 16 vCPUs (AMD EPYC), summing to 21 min.", "r²SCAN+U finite-difference Γ-point phonons with their ground state, 3 runs (40 atoms, 54 k-points, spin-polarised): 47 to 95 min each on 16 vCPUs, summing to 3.9 h.", "Together these used 69 vCPU-hours."]}}